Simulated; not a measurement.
{"series": "Loss of NC4H8 from Si(NC4H8)Z3 as a radical, in the gas", "what_changes": "the ligand Z, which stays", "about": "These values are gathered from the members' own records, and the series may have further members that aren't given here. A pair of members is compared in the methods that have both. The methods disagree on it if two put it in opposite orders, each by more than any stated margin, and it's otherwise too close to tell if one is within that margin. Signs are counted likewise. A percentage is null where the mean size is within the margin. Agreement between methods doesn't show that they're right.", "quantities": [{"quantity": "the reaction's enthalpy at 298 K, in kJ/mol", "methods_and_checks": ["Single points, in Gaussian bases, on PBE0-D3(BJ) structures, with shared vibrational and spin–orbit terms. CCSD(T) is in a triple-zeta basis, with MP2's correction to quadruple zeta. A member may never have been made. The check that follows covers only the members that are marked as within it. On 36 measured main-group bond enthalpies (nearly all to H, halogens or alkyls, and none of them to Ga or In), ωB97M-V is off by a mean of 10 kJ/mol (3.1%), and passes the marks that were set beforehand."], "members": [{"member": "SiH3(NC4H8) (Z = H)", "ωB97M-V": 371.7, "PBE0-D3(BJ)": 347.6, "r²SCAN-D4": 331.6, "ωB97M(2)": 375.2, "CCSD(T)": 369.4}, {"member": "SiMe3(NC4H8) (Z = Me)", "ωB97M-V": 399.2, "PBE0-D3(BJ)": 369.0, "r²SCAN-D4": 355.1, "ωB97M(2)": 400.4, "CCSD(T)": 396.0}, {"member": "SiF3(NC4H8) (Z = F)", "ωB97M-V": 443.7, "PBE0-D3(BJ)": 416.5, "r²SCAN-D4": 402.4, "ωB97M(2)": 442.3, "CCSD(T)": 443.2}, {"member": "SiCl3(NC4H8) (Z = Cl)", "ωB97M-V": 411.6, "PBE0-D3(BJ)": 383.7, "r²SCAN-D4": 367.4, "ωB97M(2)": 416.7, "CCSD(T)": 412.2}, {"member": "Si(NMe2)3(NC4H8) (Z = NMe2, dimethylamido)", "ωB97M-V": 417.8, "PBE0-D3(BJ)": 384.8, "r²SCAN-D4": 366.3, "ωB97M(2)": 416.0, "CCSD(T)": 412.7}, {"member": "Si(NC4H8)(OMe)3 (Z = OMe, methoxo)", "ωB97M-V": 430.5, "PBE0-D3(BJ)": 399.9, "r²SCAN-D4": 383.7, "ωB97M(2)": 429.0, "CCSD(T)": 428.0}], "agreement": {"margin": 4.0, "all methods": {"on_each_member's_sign": {"agree": 6, "disagree": 0}, "on_each_pair's_order": {"agree": 14, "disagree": 0, "too_close_to_tell": 1}}, "PBE0-D3(BJ) against ωB97M-V": {"on_each_member's_sign": {"agree": 6, "disagree": 0}, "on_each_pair's_order": {"agree": 14, "disagree": 0, "too_close_to_tell": 1}, "mean_difference": -28.8, "mean_absolute_difference_as_percent_of_the_mean_size": 7.0, "mean_absolute_difference_in_changes_between_members_as_percent_of_their_mean_size": 12.4}, "r²SCAN-D4 against ωB97M-V": {"on_each_member's_sign": {"agree": 6, "disagree": 0}, "on_each_pair's_order": {"agree": 14, "disagree": 0, "too_close_to_tell": 1}, "mean_difference": -44.7, "mean_absolute_difference_as_percent_of_the_mean_size": 10.8, "mean_absolute_difference_in_changes_between_members_as_percent_of_their_mean_size": 16.0}, "ωB97M(2) against ωB97M-V": {"on_each_member's_sign": {"agree": 6, "disagree": 0}, "on_each_pair's_order": {"agree": 14, "disagree": 0, "too_close_to_tell": 1}, "mean_difference": 0.85, "mean_absolute_difference_as_percent_of_the_mean_size": 0.6, "mean_absolute_difference_in_changes_between_members_as_percent_of_their_mean_size": 11.3}, "CCSD(T) against ωB97M-V": {"on_each_member's_sign": {"agree": 6, "disagree": 0}, "on_each_pair's_order": {"agree": 14, "disagree": 0, "too_close_to_tell": 1}, "mean_difference": -2.17, "mean_absolute_difference_as_percent_of_the_mean_size": 0.6, "mean_absolute_difference_in_changes_between_members_as_percent_of_their_mean_size": 8.0}}}, {"quantity": "the length of the bond that breaks, in Å", "methods_and_checks": ["Relaxed in PBE0-D3(BJ), in the DFT code. On 33 measured gas-phase bond lengths, PBE0-D3(BJ) is off by a mean of 0.009 Å (0.5%), and passes the marks that were set beforehand."], "members": [{"member": "SiH3(NC4H8) (Z = H)", "PBE0-D3(BJ)": 1.714}, {"member": "SiMe3(NC4H8) (Z = Me)", "PBE0-D3(BJ)": 1.731}, {"member": "SiF3(NC4H8) (Z = F)", "PBE0-D3(BJ)": 1.667}, {"member": "SiCl3(NC4H8) (Z = Cl)", "PBE0-D3(BJ)": 1.676}, {"member": "Si(NMe2)3(NC4H8) (Z = NMe2, dimethylamido)", "PBE0-D3(BJ)": 1.714}, {"member": "Si(NC4H8)(OMe)3 (Z = OMe, methoxo)", "PBE0-D3(BJ)": 1.694}]}]}